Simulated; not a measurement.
{"formula": "SrGe2", "space_group": "P-3m1", "property": "surface energy and work function", "of": {"face": "(0 1 -1 1)", "termination": "Ge, with Sr at 0.21 Å beneath it as cut"}, "method": {"name": "r²SCAN on a slab", "program": "dft", "known_error": "In our r²SCAN tests, work functions were 0.2 eV too low on average and up to 0.7 (37 faces of 16 crystals), and five elements' mean surface energies within 21% of measurement; compounds' are untested."}, "notes": ["The surface stress is rough: in our test on one face of a metal, it went from 0.8 to 1.9 N/m with the mesh and the thickness.", "The cut breaks 7.7 Sr–Ge (3.17 Å) and 3.9 Ge–Ge (2.58 Å) bonds per nm², for the two new faces together.", "The slab is bare and stoichiometric. A learned potential (PET-OMat) chose its cut and starting positions, from which r²SCAN relaxed it. A reconstruction may have been missed, and no other thickness was tried.", "The remaining notes are on the crystal's structure and ground state.", "The measured crystal that matches it was made under high pressure, and may be only metastable at normal pressure."], "values": {"surface_energy_J_per_m2": 0.6, "work_function_eV": 3.72, "tensile_surface_stress_averaged_over_directions_N_per_m": 1.4, "outer_atoms_move_out_from_slab_middle_A": {"Ge": 0.13}}, "structure": {"cell": {"a": 4.124, "c": 5.166}, "sites": [["Sr", "1a", 0, 0, 0], ["Ge", "2d", "1/3", "2/3", 0.4046]], "relaxed_in": "r²SCAN", "starting_structure": "a measured one from the Crystallography Open Database", "slab": {"atoms": 15, "thickness_A": 14.7, "surface_cell": {"a": 4.12, "b": 6.61, "gamma": 108.2}}}, "ground_state": {"method": "r²SCAN", "program": "dft", "energy_above_hull_meV_per_atom": 0, "magnetic_order": "none"}, "run_times": {"this_property": ["The learned potential PET-OMat, first guess at the structure, which DFT may not use (3 atoms): 7 s on 4 vCPUs (Intel Xeon).", "The learned potential PET-OMat, screening and relaxations of candidate slabs, 3 runs (at most 112 atoms): from 18 s (1 face) to 87 s (12 faces) on 16 vCPUs, summing to 2.1 min.", "r²SCAN relaxation in a fixed cell, 3 runs (cell with vacuum, 6 steps): from 22 s (15 atoms, 81 k-points) to 41 s (18 atoms, 54 k-points) on 16 vCPUs (AMD EPYC), summing to 97 s.", "r²SCAN single point, 4 runs: from 20 s (6 atoms, 1,456 k-points) to 31 s (15 atoms, 196 k-points, cell with vacuum) on 16 vCPUs (AMD EPYC), summing to 1.8 min.", "r²SCAN single point, 2 runs (3 atoms, 4,508 k-points): 60 s each on 4 vCPUs (AMD EPYC).", "Together these used 96 vCPU-minutes.", "These runs were for 3 cuts of its faces together."]}}